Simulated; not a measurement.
{"material": "amorphous Si₈₅B₁₅ at 2.456 g/cm³", "family": "covalent amorphous films", "design": {"base": "Si", "second": "B", "second_percent": 15, "third": null, "third_percent": 0, "fourth": null, "fourth_percent": 0, "packing": 105}, "nominal_atomic_percent": {"B": 15.0, "Si": 85.0}, "method": "One cell of this glass, which learned potentials quenched from the melt and DFT then relaxed. One cell's values scatter about the glass's. Springs hindered gas molecules from forming while it was hot, and where there is Si they also hinder any O from bonding to C or H. The density is an input. So fast a quench leaves far more dangling bonds than a real film has, and the composition may really crystallise or unmix. VASP then calculated the cells in r²SCAN+rVV10 at one k-point, without spin. A cell counts as relaxed if no force is over 0.15 eV/Å. A learned potential proposes how the ions follow a strain or a field, and directions in which it slides are pinned. That can leave one cell's modulus a fifth too high. The moduli are Voigt's averages, an upper bound. Neighbours are counted within 0.4 Å of the sum of their covalent radii but not across four-membered rings, and their means are over the atoms other than hydrogen. The mean bond length averages each kind of bond's median, and leaves out bonds to hydrogen. The formation energy is from the elements' crystals and molecules, whose runs had their own cutoff and k-meshes, with no correction. The electrons' responses are plain r²SCAN's. The spectrum is of independent electrons on a finer mesh, with the empty bands raised by HSE06's shift. The index is at 633 nm, from ε∞ in a finite field, with that spectrum's dispersion. A defect's absorption can pull a cell's index below √ε∞.", "check_against_measurements": {"summary": "Against measurements on deposited films, at their measured densities, this method's mean error, and its root-mean-square error in a change, were: Young's modulus 15% high and 31% (9 cases, and 4 with no value); index 31% high and 76% (10 cases, and 7 with no value); dielectric constant κ 4% low and 23% (13 cases, and 1 with no value). Over amorphous materials of all sorts, they were 1% high and 2% for 50 bond lengths, and 1% high and 13% for 53 coordination numbers. The index did no better than predicting no change. No formation energy or thermal conductivity was compared.", "properties": {"Young's modulus": {"bar": "missed, with an error in a change of 31%, against a bar of 22% and 143% for predicting no change", "least_change_taken_as_resolved": "37%"}, "dielectric constant κ": {"bar": "missed, with an error in a change of 23%, against a bar of 15% and 40% for predicting no change", "least_change_taken_as_resolved": "27%"}, "mean bond length": {"bar": "missed, with an error in a change of 2.7% among films, against a bar of 2% and 22% for predicting no change", "least_change_taken_as_resolved": "4%"}, "mean coordination number": {"bar": "missed, with an error in a change of 13% (15% among films), against a bar of 10% and 69% for predicting no change", "least_change_taken_as_resolved": "17%"}}, "failed": {"refractive index": "an error in a change of 76%, against a bar of 3.5% and 18% for predicting no change"}}, "atoms_in_the_cell": {"B": 16, "Si": 88}, "density_g_per_cm3": 2.456, "youngs_modulus_gpa": 106.893, "mean_coordination": 4.077, "mean_bond_length_angstrom": 2.258, "formation_energy_ev_per_atom": 0.354, "pressure_gpa": 0.714, "bulk_modulus_gpa": 84.14, "shear_modulus_gpa": 41.487, "hse06_gap_between_levels_at_gamma_ev": 0.24, "failures": ["It gave no response to a field. Its gap in r²SCAN is under 0.25 eV, which is too narrow for a finite field."], "structure_from_the_learned_potential": {"cubic_cell_side_angstrom": 12.137, "positions_angstrom": {"B": [[4.243, 3.898, 6.117], [9.703, 4.939, 0.395], [1.653, 7.978, 8.283], [10.129, 6.556, 1.001], [7.61, 3.087, 2.134], [4.744, 7.0, 4.173], [11.244, 5.69, 0.06], [5.911, 8.866, 10.662], [2.952, 4.225, 5.142], [10.1, 4.138, 5.153], [8.652, 5.675, 1.506], [2.865, 6.965, 11.182], [4.314, 2.139, 6.08], [7.098, 7.962, 9.9], [8.315, 7.24, 10.747], [9.112, 3.871, 1.725]], "Si": [[5.486, 10.769, 10.485], [3.14, 10.679, 10.528], [1.412, 2.283, 9.598], [0.148, 8.558, 7.157], [8.676, 9.048, 7.173], [2.276, 11.2, 7.046], [9.349, 10.118, 0.692], [2.736, 9.932, 5.11], [7.556, 11.371, 1.467], [2.932, 5.046, 11.695], [3.266, 3.745, 9.734], [10.235, 1.295, 3.23], [4.772, 1.879, 4.073], [5.591, 8.477, 0.458], [2.492, 1.334, 6.325], [7.277, 6.678, 0.366], [2.521, 6.654, 7.14], [5.462, 5.242, 4.976], [5.484, 1.323, 7.542], [8.773, 10.008, 5.01], [5.529, 6.006, 9.18], [9.643, 11.325, 10.73], [1.214, 7.215, 10.034], [5.387, 10.49, 5.133], [10.375, 5.389, 8.236], [9.268, 6.84, 3.014], [1.342, 5.332, 5.629], [0.66, 8.715, 4.91], [5.001, 1.775, 11.883], [4.249, 0.026, 2.439], [1.373, 0.908, 4.319], [11.492, 7.392, 2.251], [11.031, 10.181, 4.39], [6.007, 11.227, 8.272], [2.313, 11.243, 3.256], [0.088, 10.819, 7.839], [5.632, 10.237, 2.068], [5.97, 3.51, 0.98], [11.918, 10.999, 10.162], [5.097, 9.227, 7.282], [2.993, 3.426, 3.299], [8.381, 10.781, 8.724], [8.101, 8.835, 3.115], [8.228, 4.418, 7.806], [3.02, 9.429, 8.53], [11.156, 9.736, 2.128], [6.725, 0.244, 11.658], [7.934, 1.069, 2.874], [9.804, 8.039, 11.8], [3.302, 7.922, 0.758], [0.624, 2.285, 7.414], [1.66, 0.281, 10.786], [11.954, 3.338, 10.887], [1.101, 6.575, 3.609], [5.9, 8.593, 3.793], [0.775, 11.089, 1.502], [8.33, 3.329, 5.667], [2.934, 1.019, 0.612], [6.197, 5.004, 11.275], [9.149, 0.804, 8.315], [8.758, 5.317, 10.76], [6.821, 7.784, 7.861], [3.822, 7.918, 5.671], [1.378, 1.986, 2.165], [8.642, 1.441, 10.677], [11.355, 0.267, 4.907], [7.257, 5.986, 6.352], [9.413, 6.064, 5.239], [4.017, 4.674, 1.612], [11.669, 5.55, 10.201], [10.133, 2.619, 0.067], [7.43, 3.484, 9.794], [4.336, 7.801, 10.08], [12.034, 8.84, 11.099], [11.527, 0.976, 1.332], [3.366, 6.691, 2.748], [6.641, 3.449, 3.882], [7.375, 11.948, 4.9], [0.77, 4.641, 0.422], [1.842, 9.607, 0.078], [11.6, 4.196, 6.521], [10.51, 3.616, 3.256], [5.232, 2.465, 9.634], [3.948, 4.922, 7.824], [10.29, 7.381, 7.023], [0.63, 4.22, 2.671], [11.169, 0.624, 7.185], [7.646, 1.364, 6.667]]}}, "structure_relaxed_by_dft": {"cubic_cell_side_angstrom": 12.137, "positions_angstrom": {"B": [[4.182, 3.827, 6.079], [9.716, 4.902, 0.403], [1.715, 7.991, 8.269], [10.016, 6.578, 0.998], [7.599, 3.066, 2.195], [4.709, 6.965, 4.148], [11.319, 5.838, 0.225], [5.941, 8.888, 10.617], [2.873, 4.208, 5.145], [10.068, 4.154, 5.214], [8.588, 5.694, 1.473], [2.877, 6.992, 11.193], [4.318, 2.058, 6.108], [7.183, 8.037, 9.87], [8.37, 7.266, 10.684], [9.027, 3.977, 1.841]], "Si": [[5.494, 10.801, 10.54], [3.153, 10.671, 10.53], [1.44, 2.237, 9.597], [0.166, 8.547, 7.19], [8.71, 9.03, 7.249], [2.242, 11.195, 6.996], [9.416, 10.177, 0.659], [2.688, 9.885, 5.073], [7.625, 11.368, 1.461], [2.941, 5.068, 11.69], [3.262, 3.725, 9.736], [10.24, 1.281, 3.249], [4.798, 1.826, 4.112], [5.556, 8.479, 0.426], [2.472, 1.336, 6.318], [7.263, 6.747, 0.312], [2.541, 6.651, 7.133], [5.44, 5.246, 4.979], [5.503, 1.29, 7.56], [8.772, 10.031, 5.083], [5.487, 6.017, 9.089], [9.704, 11.344, 10.724], [1.248, 7.235, 10.006], [5.367, 10.457, 5.095], [10.315, 5.38, 8.321], [9.349, 6.827, 2.976], [1.296, 5.335, 5.664], [0.619, 8.636, 4.914], [5.068, 1.815, 11.911], [4.264, 12.13, 2.452], [1.368, 0.899, 4.32], [11.632, 7.335, 1.987], [11.012, 10.112, 4.363], [6.046, 11.231, 8.336], [2.293, 11.239, 3.226], [0.088, 10.805, 7.821], [5.699, 10.234, 2.019], [5.994, 3.573, 1.008], [11.974, 11.004, 10.143], [5.103, 9.306, 7.245], [3.035, 3.379, 3.295], [8.403, 10.76, 8.787], [8.055, 8.748, 3.294], [8.162, 4.442, 7.772], [3.05, 9.492, 8.492], [11.179, 9.689, 2.093], [6.785, 0.267, 11.662], [7.962, 1.06, 2.868], [9.805, 8.112, 11.738], [3.279, 7.951, 0.787], [0.606, 2.263, 7.424], [1.695, 0.269, 10.816], [12.02, 3.339, 10.867], [1.083, 6.52, 3.558], [5.836, 8.55, 3.73], [0.748, 11.107, 1.484], [8.313, 3.281, 5.696], [3.02, 1.02, 0.608], [6.166, 5.072, 11.274], [9.14, 0.764, 8.286], [8.746, 5.31, 10.744], [6.759, 7.803, 7.844], [3.792, 7.9, 5.639], [1.444, 1.996, 2.163], [8.643, 1.488, 10.629], [11.361, 0.209, 4.892], [7.218, 6.046, 6.319], [9.428, 6.104, 5.252], [4.015, 4.681, 1.622], [11.725, 5.581, 10.292], [10.168, 2.671, 12.134], [7.338, 3.557, 9.755], [4.351, 7.813, 10.086], [12.033, 8.825, 11.066], [11.535, 1.044, 1.351], [3.322, 6.695, 2.726], [6.609, 3.43, 3.94], [7.352, 11.939, 4.878], [0.787, 4.601, 0.435], [1.815, 9.614, 0.07], [11.576, 4.18, 6.597], [10.457, 3.593, 3.325], [5.223, 2.433, 9.642], [3.9, 4.873, 7.782], [10.311, 7.373, 7.082], [0.533, 4.22, 2.701], [11.164, 0.593, 7.18], [7.644, 1.318, 6.654]]}}, "run_times": ["melt and quenches on learned NEPs in LAMMPS, and an anneal on PET-MAD-S 1.6, 6 runs (97 to 104 atoms): 2,936 to 3,270 s each on 4 vCPUs (AMD EPYC).", "r²SCAN+rVV10 relaxation in VASP, 6 runs (97 to 104 atoms): 278 to 747 s each on 16 vCPUs (AMD EPYC, Intel Xeon).", "r²SCAN response to a field in VASP, with no result, 3 runs: 47 to 69 s each on 16 vCPUs (AMD EPYC).", "r²SCAN+rVV10 elastic constants in VASP, 6 runs (97 to 104 atoms): 420 to 972 s each on 16 vCPUs (AMD EPYC, Intel Xeon).", "HSE06 levels in VASP, 4 runs (97 to 104 atoms): 70 to 106 s each on 16 vCPUs (AMD EPYC, Intel Xeon).", "r²SCAN optical spectrum in VASP, 4 runs (97 to 104 atoms): 251 to 472 s each on 16 vCPUs (AMD EPYC, Intel Xeon).", "r²SCAN response to a field in VASP (104 atoms): 1,487 s on 16 vCPUs (Intel Xeon).", "r²SCAN+rVV10 force constants in VASP (104 atoms): 502 s on 16 vCPUs (Intel Xeon)."]}